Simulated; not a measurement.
{"formula": "AgCrSnS4", "space_group": "Imma", "property": "lattice thermal conductivity", "of": {"temperature_K": 300}, "method": {"name": "the phonons' Boltzmann equation with three-phonon, four-phonon and isotope scattering but none by spins, and wave-like tunnelling between branches, on forces from r²SCAN", "program": "The DFT code, phono3py 4.13 and FourPhonon 1.3, with our own scripts for the force constants", "known_error": "In our test of r²SCAN near 300 K on 44 crystals that are bonded in three dimensions, it lay typically 13% above single crystals' measured values and 50% above polycrystals', and one in ten was off by a factor of 2. None of those was a metal or a magnet, or held hydrogen."}, "notes": ["The crystal is taken as perfectly ordered, and any mixing of its elements on one kind of site, as in a solid solution, would usually lower the conductivity, and greatly if their masses differ widely.", "The conductivity is a mean over directions, for the perfect lattice as it is at 0 K, whether or not that survives to this temperature.", "The force constants were fitted to the forces in 50 randomly displaced supercells, with Born charges found by perturbation theory with PBEsol+U, on the crystal as relaxed in that, with a U of 2.8 eV on Cr.", "The forces are those of the antiferromagnetic state that was calculated, at 0 K. Heat that the spins carry is left out, and so is their scattering of phonons. That scattering would lower the lattice's part, above all where the spins are disordered. In our test at 300 K, MnF₂, MnO and MnTe, and NiO and Fe₂O₃ with a U, came out at 0.7 to 1.4 times their measured conductivities, but Cr₂O₃ at 3.4 times.", "The strongest bonds set the cubic forces' share, which says little of a loosely held atom.", "The carriers' medians are weighted by the heat that each mode carries, and that of the free path needn't be the product of the other two. These medians follow whichever modes still carry the heat, so more scattering can raise them.", "Branches are counted from the lowest at each wavevector.", "The phonons' mesh has 630 wavevectors, and a listed mode's share of the heat is that of all its equivalent wavevectors together. The modes nearest Γ also stand for the longer waves that the mesh misses, so their shares, and those of the lowest frequencies, depend on the mesh.", "Tunnelling between branches is in the conductivity, and is left out of the shares of the heat and of the medians.", "An element's sites are numbered in the order in which the structure lists them.", "The heat capacity and the diffusivity too are the vibrations' alone.", "Wavevectors q are in the reciprocal axes of the conventional cell.", "The values leave out spin–orbit coupling.", "The remaining notes are on the crystal's structure and ground state.", "r²SCAN can choose the wrong magnetic order, or give one to a crystal that really has none."], "caution": "The crystal's structure or ground state is in some doubt; see the notes after the results.", "values": {"conductivity_W_per_m_K": 3.9, "conductivity_by_axis_W_per_m_K": {"a": 3.9, "b": 4.2, "c": 3.6}, "isotopically_pure_conductivity_W_per_m_K": 3.9, "conductivity_in_100_nm_grains_W_per_m_K": 2.2, "conductivity_by_axis_within_one_100_nm_grain_W_per_m_K": {"a": 2.4, "b": 2.5, "c": 1.8}, "frequency_below_which_heat_is_carried_in_100_nm_grains_cm-1": {"50%": 52, "90%": 207}, "percent_of_heat_by_the_lowest_three_branches_in_100_nm_grains": 57, "lattice_thermal_diffusivity_mm2_per_s": 2.1, "isochoric_heat_capacity_MJ_per_m3_K": 1.82, "heat_carriers": {"median_free_path_nm": 69, "median_speed_km_per_s": 2.3, "median_lifetime_ps": 26, "percent_of_heat_capacity_that_carries_half_the_heat": 0.49}, "frequency_below_which_heat_is_carried_cm-1": {"50%": 38, "90%": 130}, "percent_of_heat_by_frequency_cm-1": {"0 to 25": 28, "25 to 50": 40, "50 to 75": 8, "75 to 100": 5, "100 to 125": 6, "125 to 150": 4, "150 to 175": 1, "175 to 200": 1, "200 to 225": 3, "over 225": 4}, "percent_of_heat_by_branch": {"1": 23, "2": 30, "3": 22, "4": 1, "5": 1, "6": 0, "7 to 42": 23}, "modes_that_carry_the_most_heat": [{"branch": 3, "at": "q = (0, 1/7, 0)", "equivalent_wavevectors": 2, "frequency_cm-1": 34, "speed_km_per_s": 5.2, "lifetime_ps": 59, "percent_of_heat": 3.9}, {"branch": 3, "at": "q = (0, 0, 1/5)", "equivalent_wavevectors": 2, "frequency_cm-1": 30, "speed_km_per_s": 4.6, "lifetime_ps": 66, "percent_of_heat": 3.5}, {"branch": 2, "at": "q = (0, 0, 1/5)", "equivalent_wavevectors": 2, "frequency_cm-1": 19, "speed_km_per_s": 2.7, "lifetime_ps": 160, "percent_of_heat": 2.9}, {"branch": 2, "at": "q = (1/9, 0, 0)", "equivalent_wavevectors": 2, "frequency_cm-1": 15, "speed_km_per_s": 2.8, "lifetime_ps": 200, "percent_of_heat": 2.9}, {"branch": 3, "at": "q = (1/9, 1/7, 0)", "equivalent_wavevectors": 4, "frequency_cm-1": 39, "speed_km_per_s": 4.7, "lifetime_ps": 33, "percent_of_heat": 2.8}, {"branch": 3, "at": "q = (1/9, 0, 0)", "equivalent_wavevectors": 2, "frequency_cm-1": 24, "speed_km_per_s": 4.6, "lifetime_ps": 72, "percent_of_heat": 2.7}, {"branch": 2, "at": "q = (0, 1/7, 0)", "equivalent_wavevectors": 2, "frequency_cm-1": 18, "speed_km_per_s": 2.8, "lifetime_ps": 130, "percent_of_heat": 2.6}, {"branch": 2, "at": "q = (1/9, 1/7, 1/5)", "equivalent_wavevectors": 8, "frequency_cm-1": 29, "speed_km_per_s": 2.6, "lifetime_ps": 48, "percent_of_heat": 2.2}], "heat_capacity_weighted_anharmonic_linewidth_percent_of_frequency": 1.6, "cubic_forces_at_classical_thermal_displacements_percent_of_harmonic": 18, "four_phonon_percent_of_heat_carrying_phonons_scattering": 9, "tunnelling_percent_of_conductivity": 4}, "structure": {"cell": {"a": 7.307, "b": 7.547, "c": 10.439}, "sites": [["Ag", "4e", 0, 0.25, 0.6419], ["Cr", "4c", 0.25, 0.25, 0.25], ["Sn", "4a", 0, 0, 0], ["S", "8h", 0, 0.0354, 0.2434], ["S", "8i", 0.2403, 0.25, 0.0166]], "relaxed_in": "r²SCAN", "starting_structure": "a calculated one from the Materials Project"}, "ground_state": {"method": "r²SCAN", "program": "dft", "energy_above_hull_meV_per_atom": 0, "magnetic_order": "antiferromagnetic"}, "notes_on_the_results": {"notes": ["The conductivity would be 10% higher without four-phonon scattering, and unchanged in the relaxation-time approximation.", "Our own correction for the longest sound waves, which phono3py's mesh samples poorly, gives 16% of the conductivity.", "The grains' walls are taken to scatter every phonon. The conductivity in grains includes 0.17 W/(m K) of tunnelling, which was calculated again with the walls' scattering added to the modes' widths. The values by axis within one grain include tunnelling.", "Tunnelling isn't calculated again for the mean values without four-phonon scattering and with one isotope of each element, but is held at 0.17 W/(m K).", "By the fitted force constants, the lowest optical mode at Γ is 71 cm⁻¹, moving the atoms mostly along a, with 98% of its kinetic energy on Ag; and the lowest mode of the waves that double the cell, at q = (0, 1/2, 1/2), is 42 cm⁻¹, moving the atoms mostly along a, with 43% of its kinetic energy on Ag, 28% on Sn and 21% on S (12% on S2). A mode can be low because its atoms are heavy, so these shares needn't show which atom is held most loosely.", "A separate calculation of its harmonic spectrum, by frozen waves, found no imaginary mode at its own wavevectors.", "The remaining notes are on the crystal's structure and ground state.", "Without a U, the gap in r²SCAN of a compound with moments on an open d shell can be several times too narrow."]}, "run_times": {"this_property": ["Drawing of randomly displaced supercells: 2 s on 4 vCPUs (AMD EPYC).", "r²SCAN single point, 54 runs (spin-polarised): from 29 s (84 atoms, 4 k-points) to 2.8 min (140 atoms, 9 k-points) on 16 vCPUs, summing to 64 min.", "PBEsol+U single point (28 atoms, 24 k-points, spin-polarised): 23 s on 4 vCPUs (AMD EPYC).", "PBEsol+U single point, 2 runs (28 atoms, spin-polarised): 17 s (96 k-points) and 18 s (72 k-points) on 16 vCPUs (AMD EPYC).", "PBEsol+U relaxation (28 atoms, 36 k-points, spin-polarised, 5 steps): 16 s on 16 vCPUs (AMD EPYC).", "PBEsol+U single point with band energies, 2 runs (28 atoms, 72 k-points, spin-polarised): 15 s (bands at 4 k-points) and 57 s (bands at 72 k-points) on 16 vCPUs (AMD EPYC).", "PBEsol+U DFPT permittivity and Born charges with their ground state (28 atoms, 72 k-points, 245-point k-mesh for the density and further k-points of its own for the field's response, spin-polarised): 8.0 min on 32 vCPUs (Intel Xeon).", "phono3py and FourPhonon, phonon Boltzmann transport with three-phonon scattering and randomly sampled four-phonon processes, after a fit of force constants to given forces (14 atoms, 630 three-phonon q-points): 3.9 min on 16 vCPUs (AMD EPYC).", "Together these used 23 vCPU-hours."]}}